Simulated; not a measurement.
{"formula": "PbUO4", "space_group": "Pbcm", "property": "point defect", "of": {"defect": "U vacancy"}, "method": {"name": "r²SCAN supercell at one k-point, searched from several starting structures in PBEsol, corrected for its size, and set against HSE06's band edges", "program": "VASP 6.6.1, with our DFT code for the band edges and the permittivity, and pydefect 0.10.1 for the correction"}, "notes": ["Charges from +4 to −6 were calculated, in a supercell of 48 atoms whose images lie 9.7 Å apart. There, at one mean-value k-point, away from Γ, VASP relaxed 67 defect structures with PBEsol, and then, with r²SCAN, the best at each charge that the defect held. A relaxation stops, often at its first step in the second functional, once it is predicted to gain under 4 meV more in the first or 8 meV in the second, and that gain is counted. One that runs out of steps may have up to 50 meV left. The size correction (after Kumagai and Oba) uses a static permittivity of 24 to 52 by axis.", "The remaining notes are on the crystal's structure and ground state.", "Where empty 5f levels set the gap, that in r²SCAN can be far narrower than a hybrid functional's, and we haven't tested it against measurement.", "With spin–orbit coupling a gap in r²SCAN is usually too narrow, so it needn't be nearer the real one than the gap without."], "caution": "Some of these results are doubtful; see the notes after them.", "values": {"host_band_gap_eV": 3.14, "stable_charges": null, "transition_levels": [{"charges": "0/-1", "above_valence_band_eV": null, "below_conduction_band_eV": null}, {"charges": "-1/-2", "above_valence_band_eV": 1.07, "below_conduction_band_eV": 2.06}, {"charges": "-2/-4", "above_valence_band_eV": 1.08, "below_conduction_band_eV": 2.06}, {"charges": "-4/-6", "above_valence_band_eV": 1.7, "below_conduction_band_eV": 1.43}], "formation_energy_with_fermi_level_at_valence_band_top_eV": {"+2": 5.68, "0": null, "-1": 7.2, "-2": 8.28, "-3": 9.64, "-4": 10.44, "-6": 13.85}, "formation_energy_with_fermi_level_in_mid_gap_eV": 4.17, "growth_for_these_energies": {"favours_the_defect": "most", "chemical_potentials_from_elements_at_0_K_eV": {"U": -10.15}, "in_equilibrium_with": ["O₂ gas at 1000 K and 1 bar", "solid Pb₃UO₆ from the Materials Project"]}, "opposite_growth": {"chemical_potentials_from_elements_at_0_K_eV": {"U": -7.75}, "in_equilibrium_with": ["solid Pb₃UO₆ from the Materials Project", "solid Pb₃U₄O₁₃ (structure by analogy)"], "adds_to_formation_energy_eV": 2.4}, "unpaired_electrons": {"-1": 1, "-2": 0, "-4": 0, "-6": 0}, "capture_of_a_carrier": {"charge_before": -2, "captures": "electron", "zero_phonon_line_eV": 1.77, "relaxation_energy_eV": 1.07, "mean_phonon_energy_meV": 40, "huang_rhys_factor": 26.4, "classical_barrier_to_nonradiative_capture_eV": 0.12, "emission_peak_if_radiative_eV": 0.7, "emission_width_at_300_K_eV": 0.61}}, "structure": {"cell": {"a": 5.586, "b": 7.98, "c": 8.248}, "sites": [["Pb", "4d", 0.4947, 0.2049, 0.25], ["U", "4a", 0, 0, 0], ["O", "4c", 0.8425, 0.25, 0], ["O", "4d", 0.1357, 0.0395, 0.25], ["O", "8e", 0.2963, 0.0863, 0.5782]], "relaxed_in": "r²SCAN", "starting_structure": "a calculated one from the Materials Project"}, "ground_state": {"method": "r²SCAN", "program": "our DFT code", "energy_above_hull_meV_per_atom": 0, "magnetic_order": "none"}, "notes_on_the_results": {"notes": ["Aligned by the mean electrostatic potential, HSE06's valence-band top lies 0.54 eV below r²SCAN's, and its conduction-band bottom 0.92 eV above r²SCAN's, whose gap is 1.68 eV with the supercell's settings. These values leave out spin–orbit coupling, which narrows the ground state's gap by 0.31 eV. Unless it is said below, a deep level stays put while those edges move, so its depth changes by that edge's shift.", "The level (0/−1) isn't given: a further hole may well be held like the one before it, but this method can't show how deeply. Whatever that state's energy, the charges +1 and −1 cross 0.40 eV above the valence-band top and 2.74 eV below the conduction-band bottom, so the acceptor level is at least that deep. The level (−2/−4) takes more than one electron at once (negative U), and there the charge −3 lies 0.29 eV higher. The level (−4/−6) takes more than one electron at once (negative U), and there the charge −5 lies 0.74 eV higher with its hole self-trapped (and its self-interaction taken out).", "At a charge of −6, one Pb atom nearby moves 1.0 Å towards the site, and then has 3 O at 2.21 to 2.69 Å, while 3 other Pb atoms move 0.6 to 1.0 Å towards the site. At a charge of −4, one Pb atom nearby moves 3.5 Å, into the empty site, and then has 6 O at 2.29 to 2.68 Å, and two O have formed a bond of 1.50 Å. At a charge of −2, one Pb atom nearby moves 3.9 Å, into the empty site, and then has 5 O at 2.09 to 2.26 Å, and two O have formed a bond of 1.47 Å. At a charge of −1, with one unpaired electron and 87% of the atoms' spin on two O, one O atom nearby moves 2.3 Å, into the empty site, and then has 2 O at 1.29 to 1.49 Å. At a charge of +2, one O atom nearby moves 2.6 Å, into the empty site, and then has 1 O at 1.36 Å, while 2 other O atoms move 1.5 to 1.9 Å towards the site, and 5 atoms have between them formed 3 O–O bonds of 1.28 to 1.49 Å.", "At a charge of −2 the defect can capture an electron from the conduction-band bottom, which frees 1.77 eV. The atoms then move, by 6.8 amu^½ Å in mass-weighted distance, and give 1.07 eV to phonons, so the emission peaks at 0.70 eV. Of that relaxation, 0.26 eV is the correction for the cell's size, mostly for the ions' polarisation beyond it. The motion and its forces are only those within the cell. By the forces that set off that motion, the phonons' mean energy is 40 meV, and so the Huang–Rhys factor is 26. That makes the band 0.49 eV wide at half its height in the cold, and 0.61 eV at 300 K. The two states' parabolas cross 0.12 eV up, which is the classical barrier to capture without light. Any error in HSE06's gap passes into these energies. This capture is at the level (−2/−3), 1.37 eV above the valence-band top and 1.77 eV below the conduction-band bottom. That isn't among the levels above, since the state at a charge of −3 misses being stable by 0.29 eV where it comes nearest. In that state, with one unpaired electron and 77% of the atoms' spin on one Pb and four O, one Pb atom nearby moves 3.6 Å, into the empty site, and then has 5 O at 2.19 to 2.45 Å, and two O have formed a bond of 1.48 Å. Stiff modes rule the phonons' mean energy, so the Huang–Rhys factor is a lower bound. The electron is taken from its band's edge, though by this method it first traps itself in this crystal, by 0.63 eV, which would lower the zero-phonon line by as much. In our tests in GaN, this method's emission peaks were 0.15 to 0.9 eV too low.", "At a charge of +4 and +2 at least one starting structure didn't settle, or rearranged the whole cell, and is left out. At a charge of −4 or above, the vacancy's holes can bond the anions around it in many ways. So further starting structures brought those anions together, or moved one towards the empty site. The most promising new structures, if any, were also relaxed in r²SCAN, and count where it finds them clearly lower. A still lower one isn't ruled out. Much of the conduction-band bottom lies on U, whose 5f levels r²SCAN misplaces, so the defect's levels are less sure than usual. At a charge of −6 the correction for the cell's size is 4.6 eV. It takes the charge as a point, and hasn't been tested here at so high a charge, so what rests on that state is less sure than usual.", "These further numbers aren't settled. A state at a charge of 0 isn't counted, since this method can't put a further, loosely held hole on the same footing as the trapped first one. If it is counted, then by r²SCAN's own states, at +3, +2, +1, 0, −1, −2, −3, −4, −5 and −6, without the trapped one, the metastable (0/−1) lies 0.27 eV above the valence-band top, and (+2/−1) lies 0.51 eV above the valence-band top.", "Whether a charge more positive than 0 is stable isn't known, since that turns on an energy that this method can't give.", "These numbers aren't settled, and are only for information. The charges that came out stable are +3, +2, −1, −2, −4 and −6. With the Fermi level at the valence-band top, the formation energy came out at 5.17 eV at a charge of +3, 6.41 eV at +1 and 7.19 eV or less at 0. A bound isn't a run's energy, but that of the next charge with a weakly bound carrier added. Counted from the valence-band top, the runs put the level (+3/+2) at 0.51 eV and the level (+2/−1) at 0.51 eV.", "With the Fermi level at the valence-band top, the formation energy is 12.88 eV at a charge of −5. By these runs that charge is never stable.", "O₂ is taken as no richer than at 1000 K and 1 bar, and all else is at 0 K. With the Fermi level less than 0.83 eV below the conduction-band bottom its energy is below zero, so it would form until it had pushed the Fermi level back.", "The size correction reaches 4.6 eV, so the energy at a charge of −3, −4 and −6 is less sure. At a charge of −4 and −2 it has in effect become Pb on U's site beside a vacancy of Pb. No barrier to that change was calculated, so a plain vacancy may persist, with other levels. Only the nearest neighbours are listed, so longer bonds may be left out. In such a compound of Pb, HSE06's gap may be too wide as well as too narrow, and the levels' depths err with it. The edges' error also passes into the formation energies of charged states, and of those with a shallow or localised carrier."], "on_the_method": {"known_error": "This sort of defect wasn't checked systematically, but donors' levels deeper than 0.1 eV were 0.4 eV from measured ones on average, and anion vacancies' 0.6 eV; formation energies were 0.5 eV off for Schottky and Frenkel pairs, nearly all in halides, and a like calculation of neutral oxygen vacancies was 0.8 eV off."}}, "run_times": {"this_property": ["Our DFT code, r²SCAN single point (24 atoms, 24 k-points): 27 s on 4 vCPUs (AMD EPYC).", "Our DFT code, HSE06 single point (24 atoms, 36 k-points): 97 s on 16 vCPUs (AMD EPYC).", "Our DFT code, r²SCAN single point with band energies (24 atoms, 54 k-points, bands at 4 k-points): 12 s on 4 vCPUs (AMD EPYC).", "Our DFT code, r²SCAN DFPT Γ-point phonons, permittivity and Born charges with their ground state (24 atoms, 48 k-points, 192-point k-mesh for the field's response in a reduced basis): 17 min on 16 vCPUs (AMD EPYC).", "pydefect, finite-size charge corrections, 84 runs: 1 to 4 s each on 4 vCPUs, summing to 3.2 min.", "Its runs, timed or not, include those on the perfect crystal, and any on an element, but not those behind its hull of competing phases."]}}